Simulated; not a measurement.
{"formula": "CaSF", "space_group": "Cmce", "property": "phonon spectrum", "method": {"name": "harmonic phonons by finite displacements in r²SCAN", "program": "The DFT code for the forces and phonopy 4.13 for the interpolation, with our own scripts for the force constants and sums", "known_error": "In our tests of r²SCAN on insulators without moments, the highest optical frequency at Γ, without any longitudinal shift, was typically 1.3% from the measured one (91 crystals) and the entropy at 298 K 1.2% (62), with nine in ten within about 6 and 4%, but one soft polar mode was 30% too low."}, "notes": ["The force constants are from frozen waves at 6 distinct wavevectors, on a superlattice that is at least 11 Å across.", "The LO–TO splitting is from Born charges and ε∞ found by perturbation theory with r²SCAN.", "The sums over the modes are given whether or not the crystal survives to each temperature, and leave out anharmonicity and thermal expansion.", "An instability between the calculated wavevectors could be missed, as could a weak one to a uniform strain.", "The Debye temperature is that of a Debye spectrum with the same mean frequency, and can lie far from the usual one, which rests on the sound waves.", "The dispersion's lines are in the reciprocal axes of the conventional cell, and run from Γ up to the wave that doubles the primitive cell. A point with * is interpolated, which is least sure for the lowest branches, and can make a real mode imaginary. At ζ = 0 the longitudinal modes have their shift for that direction.", "Wavevectors q are in the reciprocal axes of the conventional cell.", "The remaining notes are on the crystal's structure and ground state.", "The gap in r²SCAN is typically 20 to 30% too narrow, by our tests."], "structure": {"cell": {"a": 12.384, "b": 5.78, "c": 5.768}, "sites": [["Ca", "8d", 0.1505, 0, 0], ["S", "8f", 0, 0.1282, 0.3715], ["F", "8e", 0.25, 0.2635, 0.25]], "relaxed_in": "r²SCAN", "starting_structure": "a calculated one from the Alexandria database"}, "values": {"has_imaginary_modes": false, "highest_frequency_cm-1": 510, "optical_frequencies_at_gamma_cm-1": [123, 129, 140, 149, 159, 162, 174, 175, 176, 176, 176, 193, 195, 201, 204, 206, 208, 221, 229, 234, 243, 262, 268, 275, 281, 284, 295, 303, 314, 321, 333, 489, 510], "frequencies_at_zone_boundary_cm-1": {"q = (1, 0, 0)": [77, 78, 88, 88, 123, 138, 146, 146, 159, 165, 172, 176, 185, 189, 192, 192, 196, 211, 218, 222, 223, 233, 235, 235, 254, 267, 268, 289, 298, 301, 308, 323, 332, 412, 489, 510], "q = (1/2, 1/2, 1/2)": [84, 84, 123, 123, 130, 130, 139, 139, 150, 150, 158, 158, 203, 203, 215, 215, 220, 220, 231, 231, 232, 232, 246, 246, 249, 249, 277, 277, 284, 284, 313, 313, 326, 326, 497, 497], "q = (0, 0, 1/2)": [93, 93, 110, 110, 152, 152, 154, 154, 169, 169, 185, 185, 190, 190, 199, 199, 204, 204, 216, 216, 222, 222, 230, 230, 235, 235, 265, 265, 294, 294, 311, 311, 356, 356, 500, 500], "q = (1/2, 1/2, 0)": [99, 99, 110, 110, 144, 144, 150, 150, 171, 171, 174, 174, 192, 192, 198, 198, 214, 214, 223, 223, 233, 233, 236, 236, 240, 240, 254, 254, 294, 294, 322, 322, 337, 337, 500, 500], "q = (1, 0, 1/2)": [106, 106, 113, 113, 131, 131, 151, 151, 175, 175, 181, 181, 198, 198, 198, 198, 209, 209, 221, 221, 222, 222, 241, 241, 248, 248, 262, 262, 296, 296, 316, 316, 328, 328, 500, 500]}, "dispersion_cm-1": {"(ζ, 0, 0)": {"ζ = 0": [0, 0, 0, 123, 129, 140, 149, 159, 169, 174, 175, 176, 176, 176, 193, 195, 204, 206, 208, 221, 229, 234, 243, 255, 262, 268, 275, 281, 284, 295, 314, 321, 333, 409, 489, 510], "ζ = 1/2*": [42, 42, 82, 116, 120, 121, 155, 155, 157, 168, 169, 176, 186, 188, 192, 193, 209, 214, 215, 221, 225, 231, 234, 240, 257, 268, 271, 286, 296, 297, 311, 322, 332, 411, 489, 510], "ζ = 1": [77, 78, 88, 88, 123, 138, 146, 146, 159, 165, 172, 176, 185, 189, 192, 192, 196, 211, 218, 222, 223, 233, 235, 235, 254, 267, 268, 289, 298, 301, 308, 323, 332, 412, 489, 510]}, "(0, ζ, 0)": {"ζ = 0": [0, 0, 0, 123, 129, 144, 149, 159, 162, 174, 175, 176, 176, 176, 193, 195, 201, 204, 206, 211, 221, 229, 243, 261, 262, 268, 281, 284, 295, 303, 314, 321, 333, 346, 489, 510], "ζ = 1/2*": [88, 108, 110, 112, 135, 149, 151, 152, 165, 165, 179, 183, 187, 194, 201, 204, 209, 218, 218, 220, 224, 231, 237, 240, 242, 245, 255, 256, 292, 296, 323, 323, 324, 345, 500, 500], "ζ = 1": [77, 78, 88, 88, 123, 138, 146, 146, 159, 165, 172, 176, 185, 189, 192, 192, 196, 211, 218, 222, 223, 233, 235, 235, 254, 267, 268, 289, 298, 301, 308, 323, 332, 412, 489, 510]}, "(0, 0, ζ)": {"ζ = 0": [0, 0, 0, 123, 131, 140, 149, 159, 162, 174, 175, 176, 176, 179, 193, 195, 201, 204, 208, 220, 229, 234, 239, 243, 262, 268, 275, 284, 295, 303, 314, 321, 333, 351, 489, 510], "ζ = 1/4*": [45, 62, 92, 133, 137, 140, 150, 153, 156, 162, 172, 189, 189, 189, 195, 198, 204, 210, 214, 215, 222, 229, 237, 240, 252, 255, 265, 272, 294, 304, 305, 319, 343, 356, 492, 508], "ζ = 1/2": [93, 93, 110, 110, 152, 152, 154, 154, 169, 169, 185, 185, 190, 190, 199, 199, 204, 204, 216, 216, 222, 222, 230, 230, 235, 235, 265, 265, 294, 294, 311, 311, 356, 356, 500, 500]}}, "density_of_states": {"bin_width_cm-1": 40, "percent_of_modes": [0, 2, 7, 15, 15, 25, 13, 10, 7, 0, 0, 0, 6]}, "mean_frequency_cm-1": 226, "mean_frequency_by_element_cm-1": {"Ca": 196, "S": 238, "F": 245}, "debye_temperature_of_the_mean_frequency_K": 434, "widest_gap_cm-1": 77, "branch_groups": [{"branches": 34, "range_cm-1": [0, 412], "kinetic_energy_percent": {"Ca": 35, "F": 35, "S": 29}}, {"branches": 2, "range_cm-1": [489, 510], "kinetic_energy_percent": {"S": 100}}], "zero_point_energy_meV_per_atom": 42.1, "vibrational_free_energy_meV_per_atom": {"50 K": 42, "100 K": 40, "200 K": 27, "298 K": 5, "600 K": -106, "1000 K": -311}, "vibrational_entropy_J_per_K_mol_atoms": {"50 K": 1.3, "100 K": 6.5, "200 K": 17.8, "298 K": 26.3, "600 K": 42.7, "1000 K": 55.2}, "isochoric_heat_capacity_J_per_K_mol_atoms": {"50 K": 3.7, "100 K": 12.0, "200 K": 19.8, "298 K": 22.3, "600 K": 24.2, "1000 K": 24.7}, "isochoric_specific_heat_at_298_K_J_per_g_K": 0.736, "mean_on_site_force_constant_N_per_m": {"Ca": 102, "S": 138, "F": 72}, "rms_displacement_along_one_axis_at_298_K_Å": {"Ca": 0.091, "S": 0.096, "F": 0.103}, "rms_displacement_along_one_axis_at_0_K_Å": {"Ca": 0.05, "S": 0.054, "F": 0.064}, "rms_displacement_by_axis_at_298_K_Å": {"Ca": {"a": 0.093, "b": 0.09, "c": 0.09}, "S": {"a": 0.101, "b": 0.093, "c": 0.094}, "F": {"a": 0.104, "b": 0.102, "c": 0.104}}}, "ground_state": {"method": "r²SCAN", "program": "dft", "energy_above_hull_meV_per_atom": 52, "magnetic_order": "none"}, "notes_on_the_results": {"notes": ["The optical frequencies at Γ are without the shift of the longitudinal modes, which takes none above the highest.", "The zone's boundary is listed only where a wave doubles the cell. The softest mode there has 57% of its kinetic energy on Ca and 42% on F, and moves the atoms mostly along c. F moves furthest."]}, "run_times": {"this_property": ["r²SCAN single point (12 atoms, 128 k-points): 12 s on 4 vCPUs (Intel Xeon).", "r²SCAN single point, 46 runs: from 5 s (12 atoms, 128 k-points) to 18 s (24 atoms, 64 k-points) on 16 vCPUs (AMD EPYC), summing to 9.2 min.", "r²SCAN DFPT permittivity and Born charges with their ground state (12 atoms, 96 k-points, further k-points of its own for the field's response): 12 s on 16 vCPUs (AMD EPYC).", "phonopy, phonon spectrum and thermal properties from given force constants (12 atoms): 6 s on 4 vCPUs (Intel Xeon).", "phonopy, phonon density of states from given force constants (12 atoms): 3 s on 4 vCPUs (Intel Xeon).", "phonopy, phonon dispersion from given force constants (12 atoms): 1 s on 4 vCPUs (Intel Xeon).", "Together these used 2.5 vCPU-hours."]}}